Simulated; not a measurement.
{"formula": "C24H22Cl2N4O6", "space_group": "P-1", "property": "band gap", "method": {"name": "HSE06, without phonons or spin–orbit coupling, but for the values that name the coupling", "program": "dft", "known_error": ""}, "notes": ["Coordinates of k are in the reciprocal axes of the conventional cell."], "values": {"band_gap_eV": 2.4, "gap_type": "indirect, but nearly direct", "valence_top_at": "zone-boundary point k = (0.5, 0, −0.5)", "conduction_bottom_at": "zone-boundary point k = (0, 0.5, 0)", "least_direct_gap_eV": 2.41, "least_direct_gap_at": "zone-boundary point k = (0.5, 0, −0.5)", "band_gap_with_spin_orbit_eV": 2.4}, "structure": {"cell": {"a": 4.9, "b": 8.575, "c": 13.45, "alpha": 97.77, "beta": 92.02, "gamma": 101.84}, "sites": [["C", "2i", 0.0435, 0.4625, 0.2843], ["C", "2i", 0.0285, 0.3322, 0.5731], ["C", "2i", 0.0801, 0.3976, 0.6742], ["C", "2i", 0.1684, 0.5062, 0.8772], ["C", "2i", 0.1546, 0.2095, 0.5324], ["C", "2i", 0.2585, 0.3367, 0.7346], ["C", "2i", 0.3005, 0.0077, 0.0757], ["C", "2i", 0.3568, 0.7338, 0.6858], ["C", "2i", 0.3343, 0.1513, 0.5937], ["C", "2i", 0.3875, 0.2135, 0.6945], ["C", "2i", 0.3887, 0.8633, 0.0496], ["C", "2i", 0.3938, 0.1447, 0.03], ["H", "2i", 0.1107, 0.6211, 0.4739], ["H", "2i", 0.1091, 0.3534, 0.1357], ["H", "2i", 0.114, 0.1609, 0.4534], ["H", "2i", 0.2021, 0.5464, 0.9575], ["H", "2i", 0.2673, 0.487, 0.3048], ["H", "2i", 0.4009, 0.8573, 0.6698], ["H", "2i", 0.4373, 0.7348, 0.7629], ["H", "2i", 0.4388, 0.355, 0.8812], ["H", "2i", 0.4351, 0.0561, 0.5627], ["H", "2i", 0.4624, 0.6608, 0.6331], ["H", "2i", 0.4709, 0.8297, 0.2574], ["O", "2i", 0.0614, 0.6791, 0.6738], ["O", "2i", 0.3034, 0.7374, 0.0869], ["O", "2i", 0.3186, 0.2759, 0.0485], ["N", "2i", -0.0025, 0.5681, 0.8249], ["N", "2i", 0.3048, 0.3997, 0.8362], ["Cl", "2i", 0.0618, 0.0164, 0.1677]], "relaxed_in": "r²SCAN+rVV10", "starting_structure": "a measured one from the Crystallography Open Database"}, "ground_state": {"method": "r²SCAN+rVV10", "program": "dft", "energy_above_hull_meV_per_atom": 276, "band_gap_eV": 1.64, "magnetic_order": "none"}, "notes_on_the_results": {"notes": ["Spin–orbit coupling doesn't change the gap in r²SCAN on this structure, and so is taken not to change HSE06's."]}, "run_times": {"this_property": ["HSE06 single point with band energies (58 atoms, 20 k-points, bands at 6 k-points): 31 s on 32 vCPUs (Intel Xeon).", "r²SCAN single point, 2 runs (58 atoms): 4 s (20 k-points) and 24 s (96 k-points) on 16 vCPUs.", "r²SCAN single point with band energies, 2 runs (58 atoms, 20 k-points): 9 s (bands at 34 k-points) and 31 s (bands at 81 k-points) on 16 vCPUs.", "r²SCAN+SOC single point with band energies (58 atoms, 20 k-points, with a search for the band edges over many further k-points): 88 s on 16 vCPUs (AMD EPYC).", "Together these used 58 vCPU-minutes.", "Of these, the runs added for a study of the band edges with spin–orbit coupling (methods run: r²SCAN, r²SCAN+SOC) used 42 vCPU-minutes.", "A calculation may also rest on runs that weren't added for it."]}}